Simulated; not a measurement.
{"formula": "TlNb2PS10", "space_group": "Pc", "property": "orbital make-up of the electronic states", "method": {"name": "r²SCAN+rVV10, with Löwdin's projections of the states", "program": "our DFT code", "known_error": "In our tests on 61 crystals, our DFT code and VASP agreed within 0.05 eV on a centre and 1 point on a share nine times in ten, but another choice of orbitals often changes a share by 10 to 60% of itself, and typically moves a centre by 0.1 eV, or by 0.3 for an early metal's d and 0.7 for a metal's p."}, "notes": ["Our DFT code projects the states on free atoms' orbitals, made orthogonal by Löwdin's method, and our own script averages over energy, so counts and shares are approximate.", "A shell's centre is the mean energy of the middle 80% of its filled states, over all its element's atoms, and its marks are the means around their 10% and 90% points. Its count includes its share of the bonds, so a formally empty shell has one too.", "Energies are from the valence-band top, and states are counted down to −17 eV. A shell may have gaps between its marks, so its centre is a mean and needn't be a level. Weight in a distant band can pull a mark far out, and the centre too.", "The shares of the highest filled and the lowest empty state are means over any states that are degenerate with them. Those within 0.3 eV can differ, since a flatter band nearby can outweigh that state.", "The rest of the states lies in shells that aren't named, such as most elements' outer s, or in no orbital, as between the atoms. Most metals' empty p shells aren't projected on, so their neighbours' counts and shares take in part of that weight.", "These states are calculated without spin–orbit coupling, which would split Tl 6p.", "The remaining notes are on the crystal's structure and ground state.", "The gap in r²SCAN+rVV10 is typically 20 to 30% too narrow, by our tests."], "caution": "The crystal's structure or ground state is in some doubt; see the notes after the results.", "structure": {"cell": {"a": 6.944, "b": 7.347, "c": 13.055, "beta": 106.53}, "sites": [["Tl", "2a", 0, 0.0095, 0], ["Nb", "2a", 0.4167, 0.4352, 0.2424], ["Nb", "2a", 0.4248, 0.4442, 0.9528], ["P", "2a", 0.5773, 0.094, 0.122], ["S", "2a", 0.1552, 0.3632, 0.3316], ["S", "2a", 0.1549, 0.3722, 0.7881], ["S", "2a", 0.1594, 0.45, 0.0582], ["S", "2a", 0.3532, 0.3329, 0.5889], ["S", "2a", 0.373, 0.0908, 0.2097], ["S", "2a", 0.4356, 0.0876, 0.9605], ["S", "2a", 0.6792, 0.3493, 0.4142], ["S", "2a", 0.685, 0.3602, 0.1388], ["S", "2a", 0.6968, 0.3896, 0.8635], ["S", "2a", 0.7867, 0.0939, 0.672]], "relaxed_in": "r²SCAN+rVV10", "starting_structure": "a calculated one from the Materials Project"}, "values": {"filled_shells": {"Tl 6s": {"electrons_per_atom": 2.0, "centre_eV": -4.76, "lower_mark_eV": -6.4, "upper_mark_eV": -1.7}, "Tl 6p": {"electrons_per_atom": 0.8, "centre_eV": null, "lower_mark_eV": null, "upper_mark_eV": -1.2}, "Nb 4d": {"electrons_per_atom": 4.0, "centre_eV": null, "lower_mark_eV": null, "upper_mark_eV": -0.3}, "P 3p": {"electrons_per_atom": 2.8, "centre_eV": null, "lower_mark_eV": null, "upper_mark_eV": -4.3}, "S 3p": {"electrons_per_atom": 4.3, "centre_eV": -3.66, "lower_mark_eV": -7.0, "upper_mark_eV": -1.3}}, "shares_within_0.3_eV_of_the_valence_band_top_percent": {"Nb 4d": 68, "S 3p": 28, "Tl 6p": 1, "the rest": 4}, "shares_within_0.3_eV_of_the_conduction_band_bottom_percent": {"S 3p": 53, "Nb 4d": 23, "Tl 6p": 14, "P 3p": 1, "the rest": 9}, "shares_of_the_highest_filled_state_percent": {"Nb 4d": 67, "S 3p": 29, "the rest": 3}, "shares_of_the_lowest_empty_state_percent": {"S 3p": 52, "Nb 4d": 20, "Tl 6p": 16, "P 3p": 1, "the rest": 11}}, "ground_state": {"method": "r²SCAN+rVV10", "program": "our DFT code", "energy_above_hull_meV_per_atom": 0, "magnetic_order": "none"}, "notes_on_the_results": {"notes": ["Part of Tl 6p lies far down, among the s bands, which pull its lower mark down to −14.4 eV, and can pull its centre too, which comes out at −4.79 eV, so neither is given as a value.", "Part of Nb 4d lies far down, among the s bands, which pull its lower mark down to −10.0 eV, and can pull its centre too, which comes out at −3.25 eV, so neither is given as a value.", "Part of P 3p lies far down, among the s bands, which pull its lower mark down to −13.6 eV, and can pull its centre too, which comes out at −8.32 eV, so neither is given as a value.", "The remaining notes are on the crystal's structure and ground state.", "The crystal's strongest bonds, judged by their lengths, formed layers before its relaxation, and now form a three-dimensional network."]}, "run_times": {"this_property": ["Our DFT code, r²SCAN+rVV10 single point with density of states (28 atoms, 48 k-points, 360-point k-mesh for the density of states): 3.2 min on 16 vCPUs (AMD EPYC)."]}}